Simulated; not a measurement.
{"material": "amorphous SiO₂/largely crystalline HfO₂ with an oxide layer of Y", "family": "dipole layers between amorphous silica and largely crystalline hafnia", "design": {"dopant": "Y", "codopant": null, "share": 50}, "added_cations_1e14_per_cm2": {"Y": 7.26}, "method": "Learned potentials made this structure. NEP89 quenched the two films, and PET-MAD relaxed them, and then, with every mass set to 25 u, melted the middle of the stack at 5000 K, held it at 3200 K for 4.5 ps, cooled it to 1400 K in 9 ps and then to 100 K, and relaxed it. r²SCAN at 500 eV (PAW, Γ point, dipole correction) then relaxed it for up to 12 steps, towards 0.12 eV/Å. Atoms tagged 0 stayed where the potentials put them, and those tagged 2 moved as one body. The undoped stacks' and crystalline oxides' values were calculated beforehand in the DFT code, with the same PAW files. A threshold shift is the vacuum step of a blank, which is the same stack with a layer of HfO₂, less this stack's.", "check_against_measurements": "This method missed its check: for six elements, differences between mean shifts were 0.32 V off, where 0.25 was allowed and predicting no change gives 0.44. That supports a large change's direction, and not its size. The other quantities are unchecked. Measured with Y alone, in other stacks: −0.14 V for 0.1 nm of its oxide, and −0.22 V for 0.7 nm (Zheng et al., IEEE Transactions on Electron Devices, 2022).", "limits": "There is no silicon channel, gate metal or fixed charge, and the layer was put at the interface by hand. The potentials have no explicit long-range electrostatics. PET-MAD's energies favour large dipoles more than r²SCAN's do, so it probably exaggerates differences between layers. The slab's free faces can set its gap. The melt's height is fixed by an assumed volume for each oxide, which the added thickness mostly repeats.", "note": "This is one small glass. Its step scatters from glass to glass by 0.6 to 1.2 V, depending on the layer, so only the mean of many is a prediction. A state's shares are as the DFT code divides it among the atoms, and another division would give other shares.", "zero_of_the_shifts": "The blank only adds HfO₂ to HfO₂, which should shift nothing, yet its vacuum step lies 0.26 ± 0.05 V from that of the stack with no layer, for an unknown cause. So the zero of these shifts is unsure by about that much, and those from the blank were mostly more negative than the measured ones.", "threshold_shift_of_all_cells_V": {"mean": -0.468, "standard_error": 0.07, "cells": 128, "mean_from_the_stack_with_no_layer": -0.203}, "r2SCAN": {"vacuum_step_hafnia_less_silica_eV": -1.757, "slab_gap_eV": 3.977, "highest_filled_state_shares": {"Si": 0.03, "O": 0.95, "Hf": 0.0, "Y": 0.02}, "lowest_empty_state_shares": {"Si": 0.0, "O": 0.4, "Hf": 0.6, "Y": 0.0}, "threshold_shift_V": -0.075, "largest_force_left_eV_per_angstrom": 0.111, "dopants": {"Y": {"effective_coordination_number": 5.24, "oxygen_bond_angstrom": 2.264, "share_of_its_oxygens_on_Si": 0.55, "share_of_its_oxygens_on_Hf": 0.52}}, "Si_O_Si_bridges": 40, "oxygens_on_one_Si": 16, "O_O_bonds": 0}, "structure_from_the_learned_potentials": {"cell_angstrom": [10.5, 10.5, 29.0], "elements": "Si O O O O Si O Si O O O O O O O O Si O O O O Si Si O Si Si Si Si O O O O O O O O O Si O O O Si Si O O O Si O Si Si Si Si O O Si O O O O O O O Si Si O O Si Si O Si O O Hf O O O Hf O O Hf O Hf Hf Hf O O O Hf Hf Hf O O O O O O O O O O O Hf O Hf Hf O O O Hf Hf O Hf O Hf O O O O O Hf Hf O O O O O Hf O O O O Hf Hf O Hf O O O O O O O Hf Hf Y O O O O O O Y O Y Y Y Y O Y Y O O O O", "tags": "11111001100110100000000001110111011111111100100110011011011010110000000121211111112121121212121212212222112111111121222221222111221221112222122211111111111111111111", "positions_angstrom": [[0.819, 7.808, 13.147], [6.552, 5.606, 9.154], [7.535, 9.223, 12.405], [1.76, 7.298, 11.913], [4.212, 0.131, 10.29], [8.188, 0.898, 6.662], [1.486, 5.811, 5.013], [7.686, 2.104, 14.992], [2.007, 4.681, 12.09], [5.612, 6.841, 7.009], [10.018, 4.666, 8.272], [8.245, 2.48, 10.881], [6.334, 1.204, 12.175], [2.063, 1.444, 7.633], [8.83, 9.07, 10.122], [3.98, 1.221, 5.684], [5.26, 0.381, 6.255], [0.76, 6.857, 7.328], [5.217, 0.581, 7.856], [10.128, 4.132, 5.766], [8.543, 2.496, 6.988], [6.962, 6.324, 7.808], [1.515, 7.2, 5.922], [6.756, 0.891, 5.85], [4.861, 9.972, 8.964], [2.318, 6.001, 11.074], [9.696, 1.795, 10.823], [7.163, 7.928, 13.402], [9.312, 0.175, 5.688], [7.927, 2.777, 13.559], [1.853, 2.649, 13.674], [3.874, 6.171, 10.906], [3.102, 7.544, 6.136], [9.965, 8.371, 12.423], [6.618, 8.039, 18.505], [1.269, 8.959, 14.216], [6.259, 9.4, 9.607], [1.7, 3.07, 12.113], [1.718, 10.49, 9.827], [10.266, 1.5, 9.294], [6.136, 3.792, 11.896], [7.741, 9.609, 15.673], [1.259, 4.335, 5.726], [4.125, 8.691, 8.271], [1.525, 5.746, 9.648], [7.865, 5.227, 6.942], [2.407, 1.551, 6.003], [8.678, 2.756, 16.129], [9.665, 3.984, 16.61], [0.943, 5.465, 8.149], [9.067, 4.085, 7.021], [7.742, 9.145, 8.944], [8.061, 8.266, 14.768], [0.387, 9.993, 7.552], [9.014, 9.42, 11.68], [0.569, 6.526, 14.122], [1.448, 0.438, 5.307], [9.639, 0.418, 11.728], [7.951, 0.495, 14.863], [7.754, 7.709, 8.241], [0.206, 2.806, 11.571], [8.077, 10.421, 8.007], [7.122, 2.581, 12.102], [2.756, 0.598, 10.898], [0.643, 8.482, 5.369], [5.111, 9.277, 5.93], [0.287, 9.986, 5.929], [4.492, 8.036, 6.814], [2.027, 2.975, 5.269], [0.948, 0.635, 8.553], [1.867, 4.512, 7.229], [2.828, 10.419, 12.345], [8.495, 9.684, 22.449], [0.743, 2.816, 19.746], [4.614, 9.677, 23.935], [6.089, 2.687, 20.161], [2.38, 9.714, 18.473], [9.148, 7.198, 18.111], [0.869, 6.01, 19.703], [7.363, 6.189, 18.258], [0.714, 3.513, 16.593], [5.048, 7.954, 19.887], [0.66, 0.922, 23.546], [4.78, 0.836, 16.38], [7.38, 0.935, 22.165], [1.133, 8.098, 18.139], [3.533, 9.623, 20.237], [5.911, 0.93, 23.559], [10.084, 4.457, 19.967], [3.252, 6.168, 22.455], [6.061, 9.81, 20.098], [1.805, 9.67, 23.973], [8.713, 2.843, 20.385], [4.614, 6.172, 23.936], [3.563, 6.212, 20.305], [1.806, 6.167, 23.973], [6.306, 1.056, 18.163], [7.059, 6.184, 23.987], [1.809, 2.669, 23.972], [5.613, 8.28, 13.833], [4.664, 4.427, 21.971], [0.662, 7.92, 23.55], [4.66, 0.925, 21.974], [0.661, 4.42, 23.549], [10.383, 0.909, 19.802], [6.209, 2.354, 15.643], [4.617, 2.679, 23.928], [6.339, 4.216, 18.172], [7.548, 2.645, 18.75], [10.173, 7.854, 19.759], [3.775, 0.876, 18.301], [4.93, 0.998, 19.925], [3.612, 4.636, 18.175], [2.419, 6.372, 18.432], [9.907, 0.934, 21.962], [3.545, 2.717, 20.252], [9.911, 7.929, 21.966], [4.664, 7.92, 21.977], [9.864, 9.684, 23.92], [5.911, 4.43, 23.561], [8.497, 6.183, 22.454], [3.836, 7.858, 18.181], [7.382, 7.932, 22.169], [7.06, 2.681, 23.981], [7.057, 9.681, 23.978], [1.14, 0.766, 18.153], [4.854, 4.422, 19.854], [9.366, 5.392, 15.949], [2.133, 0.92, 22.158], [9.866, 6.178, 23.928], [8.782, 9.455, 20.143], [8.495, 2.684, 22.45], [3.25, 9.671, 22.456], [0.828, 9.63, 20.058], [7.537, 9.852, 18.58], [8.826, 1.042, 18.575], [9.909, 4.432, 21.965], [2.138, 7.919, 22.165], [7.382, 4.437, 22.17], [2.134, 4.42, 22.159], [8.792, 6.121, 20.335], [9.868, 2.68, 23.922], [5.913, 7.927, 23.563], [3.25, 2.672, 22.451], [2.265, 0.405, 14.427], [3.164, 9.866, 16.419], [3.851, 5.71, 15.172], [7.284, 6.57, 12.65], [1.591, 6.064, 16.673], [3.623, 2.528, 16.26], [8.755, 9.453, 16.9], [4.736, 7.72, 15.854], [6.058, 6.101, 19.886], [10.322, 7.362, 16.183], [2.31, 2.653, 18.1], [1.843, 4.856, 14.833], [5.097, 4.302, 16.246], [9.029, 4.181, 18.184], [5.156, 10.124, 12.558], [5.938, 5.693, 11.138], [2.656, 2.205, 11.087], [6.211, 6.282, 16.584], [4.421, 0.431, 14.44], [6.216, 9.629, 16.303]]}, "structure_after_r2SCAN": {"cell_angstrom": [10.5, 10.5, 29.0], "elements": "Si O O O O Si O Si O O O O O O O O Si O O O O Si Si O Si Si Si Si O O O O O O O O O Si O O O Si Si O O O Si O Si Si Si Si O O Si O O O O O O O Si Si O O Si Si O Si O O Hf O O O Hf O O Hf O Hf Hf Hf O O O Hf Hf Hf O O O O O O O O O O O Hf O Hf Hf O O O Hf Hf O Hf O Hf O O O O O Hf Hf O O O O O Hf O O O O Hf Hf O Hf O O O O O O O Hf Hf Y O O O O O O Y O Y Y Y Y O Y Y O O O O", "tags": "11111001100110100000000001110111011111111100100110011011011010110000000121211111112121121212121212212222112111111121222221222111221221112222122211111111111111111111", "positions_angstrom": [[0.876, 7.749, 13.051], [6.56, 5.56, 9.129], [7.602, 9.109, 12.286], [1.86, 7.272, 11.847], [4.195, 0.119, 10.269], [8.188, 0.898, 6.662], [1.486, 5.811, 5.013], [7.821, 1.9, 14.821], [2.038, 4.615, 12.038], [5.612, 6.841, 7.009], [10.018, 4.666, 8.272], [8.216, 2.462, 10.76], [6.432, 1.034, 12.067], [2.063, 1.444, 7.633], [8.897, 9.082, 10.042], [3.98, 1.221, 5.684], [5.26, 0.381, 6.255], [0.76, 6.857, 7.328], [5.217, 0.581, 7.856], [10.128, 4.132, 5.766], [8.543, 2.496, 6.988], [6.962, 6.324, 7.808], [1.515, 7.2, 5.922], [6.756, 0.891, 5.85], [4.861, 9.972, 8.964], [2.368, 5.944, 11.034], [9.679, 1.801, 10.764], [7.267, 7.759, 13.207], [9.312, 0.175, 5.688], [8.029, 2.626, 13.413], [1.861, 2.54, 13.57], [3.928, 6.071, 10.872], [3.102, 7.544, 6.136], [10.069, 8.371, 12.305], [6.758, 7.818, 18.258], [1.282, 8.839, 14.206], [6.262, 9.399, 9.614], [1.686, 3.008, 12.029], [1.69, 10.423, 9.804], [10.278, 1.522, 9.257], [6.066, 3.618, 11.932], [7.89, 9.413, 15.458], [1.259, 4.335, 5.726], [4.125, 8.691, 8.271], [1.548, 5.714, 9.635], [7.865, 5.227, 6.942], [2.407, 1.551, 6.003], [8.779, 2.569, 15.977], [9.789, 3.803, 16.408], [0.943, 5.465, 8.149], [9.067, 4.085, 7.021], [7.746, 9.144, 8.93], [8.178, 8.066, 14.563], [0.387, 9.993, 7.552], [9.077, 9.402, 11.598], [0.618, 6.418, 13.947], [1.448, 0.438, 5.307], [9.633, 0.428, 11.677], [8.168, 0.31, 14.684], [7.754, 7.709, 8.241], [0.175, 2.826, 11.512], [8.077, 10.421, 8.007], [7.133, 2.456, 12.015], [2.726, 0.526, 10.87], [0.643, 8.482, 5.369], [5.111, 9.277, 5.93], [0.287, 9.986, 5.929], [4.492, 8.036, 6.814], [2.027, 2.975, 5.269], [0.948, 0.635, 8.553], [1.867, 4.512, 7.229], [2.802, 10.31, 12.289], [8.684, 9.449, 22.208], [0.905, 2.601, 19.498], [4.803, 9.442, 23.694], [6.264, 2.468, 19.923], [2.54, 9.489, 18.258], [9.277, 6.991, 17.906], [1.033, 5.778, 19.477], [7.495, 5.958, 17.994], [0.83, 3.319, 16.407], [5.212, 7.723, 19.645], [0.849, 0.688, 23.305], [4.927, 0.61, 16.181], [7.569, 0.7, 21.924], [1.283, 7.878, 17.944], [3.705, 9.388, 20.007], [6.1, 0.695, 23.318], [10.246, 4.237, 19.736], [3.441, 5.933, 22.214], [6.227, 9.58, 19.877], [1.994, 9.435, 23.732], [8.884, 2.615, 20.136], [4.803, 5.937, 23.695], [3.734, 5.975, 20.066], [1.996, 5.932, 23.732], [6.469, 0.818, 17.946], [7.248, 5.949, 23.746], [1.998, 2.434, 23.731], [5.701, 8.056, 13.617], [4.853, 4.192, 21.73], [0.851, 7.686, 23.309], [4.849, 0.69, 21.733], [0.85, 4.185, 23.308], [10.545, 0.697, 19.558], [6.334, 2.1, 15.45], [4.806, 2.444, 23.687], [6.473, 3.979, 17.91], [7.708, 2.423, 18.498], [10.332, 7.623, 19.536], [3.926, 0.656, 18.082], [5.104, 0.777, 19.687], [3.759, 4.412, 17.928], [2.566, 6.146, 18.204], [10.096, 0.7, 21.721], [3.72, 2.488, 20.01], [10.1, 7.694, 21.725], [4.853, 7.685, 21.736], [10.053, 9.449, 23.679], [6.1, 4.195, 23.32], [8.686, 5.948, 22.214], [3.984, 7.627, 17.958], [7.571, 7.697, 21.928], [7.249, 2.446, 23.74], [7.246, 9.446, 23.737], [1.296, 0.539, 17.903], [5.018, 4.192, 19.602], [9.505, 5.197, 15.72], [2.322, 0.685, 21.917], [10.055, 5.943, 23.687], [8.947, 9.224, 19.926], [8.684, 2.449, 22.209], [3.439, 9.436, 22.215], [0.993, 9.426, 19.839], [7.697, 9.618, 18.377], [8.98, 0.808, 18.351], [10.098, 4.197, 21.724], [2.327, 7.684, 21.924], [7.571, 4.202, 21.929], [2.323, 4.185, 21.918], [8.975, 5.896, 20.117], [10.057, 2.445, 23.681], [6.102, 7.692, 23.322], [3.439, 2.437, 22.21], [2.336, 0.285, 14.364], [3.335, 9.603, 16.228], [3.934, 5.528, 14.968], [7.433, 6.419, 12.432], [1.699, 5.874, 16.47], [3.735, 2.281, 16.026], [8.902, 9.221, 16.683], [4.817, 7.521, 15.632], [6.224, 5.867, 19.632], [10.444, 7.214, 15.996], [2.457, 2.433, 17.871], [1.895, 4.719, 14.625], [5.195, 4.096, 15.983], [9.157, 4.014, 17.971], [5.224, 9.96, 12.4], [5.963, 5.511, 11.097], [2.622, 2.136, 11.007], [6.309, 6.07, 16.355], [4.504, 0.223, 14.266], [6.36, 9.442, 16.051]]}, "run_times": ["melt and quench of 2 cells with the learned potential PET-MAD, 64 runs (164 atoms): 2,638 to 8,267 s each on 4 vCPUs (AMD EPYC, Intel Xeon).", "r²SCAN relaxation, 128 runs (164 atoms): 107 to 719 s each on 16 vCPUs (AMD EPYC, Intel Xeon).", "HSE06 single point, 4 runs (164 atoms): 399 to 619 s each on 16 vCPUs (AMD EPYC, Intel Xeon)."]}